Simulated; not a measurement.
{"formula": "V4Mo2Ru3", "space_group": "P-3m1", "property": "relaxed structure and formation energy", "method": {"name": "r²SCAN", "program": "dft", "known_error": "On alloys and other crystals with few anions or none in our tests, it missed measured formation enthalpies by 0.05 eV per atom and volumes by 1.5% on average. Its competing phases and elements may have used any of our builds. Put on one zero, their energies agreed within 0.13 meV per atom in nine of ten, but about one magnetic run in fifty ended in another state."}, "notes": ["A learned potential took the relaxation's first steps, and DFT finished it. No distortion of lower symmetry was looked for, except any that an order of spins or orbitals brings, so the crystal may be unstable against one.", "The hull is built from a list of measured and predicted phases of these elements, in the same method. Most of those were relaxed by a learned potential and then loosely by DFT, which in a few left the potential's cell as it was.", "In our tests the cohesive energies of 22 transition metals missed by 0.4 eV per atom on average, and a compound carries its elements' errors in proportion.", "The states at the Fermi level are averaged over about 0.1 eV.", "A label such as V1 counts that element's sites, in the structure's order.", "The formation energy is relative to bcc V, bcc Mo and hcp Ru.", "Our list of phases has no other structure of this formula, so none was compared."], "structure": {"cell": {"a": 4.273, "c": 7.857}, "sites": [["V", "2c", 0, 0, 0.3389], ["V", "2d", "1/3", "2/3", 0.1124], ["Mo", "2d", "1/3", "2/3", 0.7772], ["Ru", "1a", 0, 0, 0], ["Ru", "2d", "1/3", "2/3", 0.4245]], "relaxed_in": "r²SCAN", "before_relaxation": {"source": "a calculated one from the Alexandria database", "space_group": "P-3m1", "cell": {"a": 4.305, "c": 7.9}, "sites": [["V", "2c", 0, 0, 0.3401], ["V", "2d", "1/3", "2/3", 0.1117], ["Mo", "2d", "1/3", "2/3", 0.7771], ["Ru", "1a", 0, 0, 0], ["Ru", "2d", "1/3", "2/3", 0.424]]}}, "values": {"formation_energy_eV_per_atom": -0.207, "energy_above_hull_meV_per_atom": 83, "cohesive_energy_eV_per_atom": 5.63, "band_gap_eV": 0.0, "states_at_fermi_level_per_eV_per_atom": 1.0, "unenhanced_sommerfeld_coefficient_mJ_per_K2_per_mol_of_atoms": 2.37, "density_g_per_cm3": 9.34, "volume_Å3_per_atom": 13.8, "magnetic_order": "none", "dimensions_of_bonding": 3, "is_polar": false, "nearest_neighbours_Å": {"V–Ru": 2.45, "V–V": 2.53, "V–Mo": 2.62}, "neighbours": {"V1": "4 V (1 at 2.53 and 3 at 3.04 Å), 7 Ru (3 at 2.56, 1 at 2.66 and 3 at 3.09 Å) and 3 Mo at 2.63 Å", "V2": "4 Ru (1 at 2.45 and 3 at 2.62 Å), 4 Mo (3 at 2.62 and 1 at 2.63 Å) and 6 V (3 at 3.03 and 3 at 3.04 Å)", "Mo": "7 V (3 at 2.62 and 4 at 2.63 Å) and 7 Ru (1 at 2.77, 3 at 2.93 and 3 at 3.02 Å)", "Ru1": "8 V (6 at 2.62 and 2 at 2.66 Å) and 6 Mo at 3.02 Å", "Ru2": "7 V (1 at 2.45, 3 at 2.56 and 3 at 3.09 Å), 3 Ru at 2.74 Å and 4 Mo (1 at 2.77 and 3 at 2.93 Å)"}, "lowest_mixture_of_other_formulas": [{"formula": "V2MoRu", "space_group": "Fm-3m", "share_of_atoms": 0.698, "formation_energy_eV_per_atom": -0.309, "structure_is_from": "the Materials Project"}, {"formula": "V3Ru5", "space_group": "Pbam", "share_of_atoms": 0.254, "formation_energy_eV_per_atom": -0.29, "structure_is_by_analogy": true}, {"formula": "Mo", "share_of_atoms": 0.048}], "energy_above_that_mixture_meV_per_atom": 83}, "notes_on_the_results": {"notes": ["No lower state came from starting with parallel or opposed spins."]}, "run_times": {"relaxation_and_ground_state": ["The learned potential PET-OMat, first guess at the structure, which DFT may not use (9 atoms): 9 s on 4 vCPUs (AMD EPYC).", "r²SCAN single point, 18 runs (9 atoms): from 4 s (320 k-points, light settings) to 22 s (320 k-points, spin-polarised, light settings) on 4 vCPUs, summing to 4.4 min.", "r²SCAN single point, 4 runs (18 atoms, spin-polarised, light settings): from 11 s (192 k-points) to 31 s (256 k-points) on 16 vCPUs, summing to 76 s.", "r²SCAN relaxation, 2 runs (9 atoms): 7 s (375 k-points, 5 steps) and 11 s (972 k-points, 4 steps) on 16 vCPUs.", "r²SCAN single point with band energies (9 atoms, 405 k-points, bands at 202 k-points): 7 s on 16 vCPUs (AMD EPYC).", "Together these used 45 vCPU-minutes."]}}